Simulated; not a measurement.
{"material": "amorphous Ga₂O₃", "defect": "S in place of O", "method": "These results are calculated by density functional theory, in the hybrid HSE06 unless a key names another functional. The film is modelled by 6 periodic cells, with no surface, which were chosen from 8 for a low energy and a wide gap. First the learned potential PET-MAD-S 1.6 quenched them from the melt at about 50 K/ps, with springs to keep hot anions from pairing. r²SCAN then aged each by keeping whichever of over 100 local disturbances lowered it, and r²SCAN+rVV10 relaxed it to zero stress. Plain r²SCAN then relaxed its atoms once more. Each site is a random O atom of a cell. The film only relaxes about the defect, and isn't melted or annealed with it, so an impurity that was there during growth may be bonded otherwise. Our plane-wave PAW DFT code relaxed each charge at fixed volume and spin, first in r²SCAN (500 eV) from distorted starts and from the neighbouring charges' structures, and then in HSE06 (450 eV) from the best of those, at the k-point (¼, ¼, ¼), with Γ too for the band edges. Spin–orbit coupling and zero-point motion are left out. Charged cells have Kumagai and Oba's correction, and vertical levels that of Gake et al., both in our own code, with the film's dielectric constants from perturbation theory in r²SCAN, at Γ in one to three of its cells.", "known_error": "In our tests, mostly on vacancies, H and main-group guests in oxides and nitrides, a site's thermodynamic level in HSE06 moved by 0.05 eV in VASP at the same structures (root mean square), by 0.2 in a cell four times as large, and by 0.2 with 60% more starts, which moved a mean of six sites by 0.1. Most hardly moved, and a few by 1 eV or more. Those starts moved HSE06's vertical levels by 0.4 eV, and formation energies in both HSE06 and r²SCAN by 0.2, apart from two sites in Si₃N₄. Where we compared them, HSE06's gaps of such cells lay from about 1.5 eV under measured ones (SiO₂ and AlN) to about 1 over (Nb₂O₅), so whether a level near an edge is in a real film's gap isn't settled.", "check_against_measurements": "In HSE06, eleven vertical levels in amorphous oxides were 0.9 eV from measured absorption, photoemission and detrapping energies (root mean square), which misses our bar of 0.6, though an absorption also has the attraction that these leave out. The error in a change was 1.2 eV, against 2.1 for predicting none. HSE06's thermodynamic levels in two silicate glasses failed against redox potentials in melts: under 80% of pairs were in order, and changes were worse than predicting none. A melt compensates each charge and these cells don't, and the errors follow the defect's charge, by about 1 eV for each unit.", "definitions": "A level is the Fermi level at which two relaxed charges are equal in energy, whatever barrier lies between them. A vertical level keeps the atoms of its first charge, and has no attraction between electron and hole. Each method's edges are its own highest filled and lowest empty levels of the same cell with nothing added. They can be tail states, and they and the film's own traps can lie on the miscoordinated atoms that a fast quench leaves. U is the level at which a charge gains an electron less that at which it loses one. It is given only at sites where every carrier is on or beside the defect, so its mean needn't be the difference of the mean levels. A carrier counts as spread if under about half of it lies in a sphere of 15 atoms' volume. So small a cell can't hold a shallow, hydrogen-like state. A state with no unpaired electron is spin-restricted. Each method has its own state of each charge, which is the lowest that it found, except that one with a spread carrier has to be 0.7 eV lower to count, and one with a carrier trapped elsewhere 0.5 eV. Charges that weren't tried can be lower, as the film itself can trap further carriers. A bond is any contact within 0.45 Å of the covalent radii's sum that no third atom bridges at over 80°. Formation energies have the Fermi level at the method's own valence edge, and exchange atoms with orthorhombic S₈ and O₂ molecules. They leave out what the glass itself gained, where undoing the defect shows a gain. An atom's spin or share is that in its Voronoi cell.", "charges_tried": ["+2", "+1", "0", "−1"], "site": "6 of 6", "place_angstrom": [8.53, 5.39, 9.23], "bonds_of_the_O_that_was_there_in_r2scan": "Ga at 1.83, Ga at 1.84, Ga at 2.05 Å", "the_host_cells_atoms_by_number_of_bonds_in_r2scan": {"Ga": {"4": 22, "5": 18, "6": 2}, "O": {"2": 3, "3": 56, "4": 4}}, "structure_before_relaxing_made_from_the_r2scan_host": {"lattice_angstrom": [[10.767, -0.296, 0.068], [-0.297, 10.896, -0.041], [0.068, -0.041, 10.843]], "positions_angstrom": {"Ga1": [1.14, 9.29, 4.59], "Ga2": [8.13, 7.17, 9.25], "Ga3": [4.79, 4.86, 0.23], "Ga4": [2.76, 0.01, 2.78], "Ga5": [1.93, 0.48, 8.75], "Ga6": [10.46, 2.01, 8.88], "Ga7": [9.62, 10.47, 2.36], "Ga8": [2.63, 6.65, 9.75], "Ga9": [4.43, 1.13, 6.6], "Ga10": [5.37, 4.27, 3.19], "Ga11": [-0.05, 8.77, 7.74], "Ga12": [5.37, 4.88, 6.39], "Ga13": [1.69, 6.55, 6.71], "Ga14": [8.33, 4.07, 7.97], "Ga15": [5.57, 1.28, 2.25], "Ga16": [6.08, 7.31, 3.98], "Ga17": [6.95, 11.04, 4.67], "Ga18": [4.02, 10.32, 0.0], "Ga19": [9.45, 6.31, 5.85], "Ga20": [8.25, 4.19, 0.0], "Ga21": [6.28, 8.05, 6.69], "Ga22": [5.65, 3.15, 8.64], "Ga23": [2.65, 7.14, 3.75], "Ga24": [8.39, 2.48, 2.87], "Ga25": [3.41, 2.12, 11.18], "Ga26": [9.33, 2.96, 5.45], "Ga27": [10.01, 5.32, 2.82], "Ga28": [4.48, 9.49, 4.92], "Ga29": [5.53, 7.92, 10.11], "Ga30": [7.33, 6.42, 1.52], "Ga31": [8.85, 9.33, 5.57], "Ga32": [0.51, 1.8, 3.92], "Ga33": [7.67, 0.89, 7.79], "Ga34": [1.18, 8.7, 1.13], "Ga35": [2.63, 3.78, 7.97], "Ga36": [0.85, 4.3, 10.81], "Ga37": [6.8, 9.46, 1.71], "Ga38": [7.45, 1.35, 10.71], "Ga39": [3.2, 9.1, 7.88], "Ga40": [9.34, 10.01, 10.29], "Ga41": [2.76, 3.79, 5.13], "Ga42": [2.18, 4.18, 2.38], "O43": [0.66, 10.89, 3.37], "O44": [6.39, 8.95, 4.95], "O45": [4.17, 9.08, 9.45], "O46": [4.62, 4.16, 4.86], "O47": [1.85, 3.05, 0.83], "O48": [8.11, 0.2, 9.44], "O49": [8.92, 5.49, 1.32], "O50": [6.5, -0.11, 2.95], "O51": [2.04, 2.83, 3.69], "O52": [9.03, 2.27, 7.66], "O53": [2.38, 5.37, 3.85], "O54": [0.07, 2.28, 5.57], "O55": [6.5, 7.65, 8.47], "O56": [3.31, 2.58, 6.48], "O57": [-0.04, 7.01, 7.15], "O58": [5.67, 0.92, 0.41], "O59": [4.03, 4.42, 1.88], "O60": [1.33, 8.23, 2.96], "O61": [5.92, 6.48, 5.75], "O62": [3.74, 1.43, 2.11], "O63": [6.7, 3.9, 7.17], "O64": [8.67, 10.06, 3.92], "O65": [8.17, 10.5, 0.97], "O66": [7.73, 10.59, 6.42], "O67": [5.39, 0.42, 5.21], "O68": [0.04, 0.58, 9.38], "O69": [8.01, 1.86, 4.66], "O70": [8.22, 2.55, 1.02], "O71": [10.43, 9.47, 0.98], "O72": [10.1, 3.4, 10.07], "O73": [6.35, 2.79, 2.83], "O74": [1.39, 9.46, 8.58], "O75": [2.65, 9.86, 1.26], "O76": [4.5, 3.23, 10.19], "O77": [6.45, 5.7, 3.11], "O78": [9.35, 8.56, 9.07], "O79": [8.32, 7.74, 6.36], "O80": [4.35, 6.46, 10.46], "O81": [1.32, 7.36, -0.02], "O82": [1.92, 4.76, 6.51], "O83": [9.19, 4.58, 6.39], "O84": [7.26, 7.95, 2.61], "O85": [0.71, 5.12, 1.68], "O86": [3.22, 0.03, 7.41], "O87": [4.56, 8.86, 6.66], "O88": [2.82, 10.2, 4.4], "O89": [4.4, 4.49, 7.96], "O90": [2.01, 4.9, 9.48], "O91": [1.53, 2.37, 8.52], "O92": [10.02, 1.42, 2.63], "O93": [5.3, 9.14, 0.75], "O94": [4.32, 7.93, 3.7], "O95": [5.84, 1.42, 7.87], "O96": [7.25, 7.6, 0.01], "O97": [9.37, 3.82, 3.69], "O98": [3.19, 0.66, 10.14], "O99": [7.31, 2.98, 9.57], "O100": [10.65, 9.31, 6.05], "O101": [2.78, 7.21, 8.01], "O102": [6.56, 5.01, 0.49], "O103": [2.04, 7.79, 5.41], "O104": [9.96, 6.56, 4.15], "S105": [8.53, 5.39, 9.23]}}, "gap_in_hse06_ev": 3.7, "gap_in_r2scan_ev": 2.48, "levels": [{"charges": "+2/+1", "above_valence_edge_in_hse06_ev": 2.04, "below_conduction_edge_in_hse06_ev": 1.65, "above_valence_edge_in_r2scan_ev": 1.02}, {"charges": "+1/0", "above_valence_edge_in_hse06_ev": 0.87, "below_conduction_edge_in_hse06_ev": 2.83, "above_valence_edge_in_r2scan_ev": 0.12}, {"charges": "0/−1", "above_valence_edge_in_hse06_ev": null, "below_conduction_edge_in_hse06_ev": null, "notes_on_hse06": ["Here there is no value, as a carrier is spread over the cell at charge −1."]}, {"charges": "+2/0", "above_valence_edge_in_hse06_ev": 1.46, "below_conduction_edge_in_hse06_ev": 2.24, "above_valence_edge_in_r2scan_ev": 0.57}], "vertical_levels": [{"from_charge": "+1", "to_charge": "0", "above_valence_edge_in_hse06_ev": 2.6, "below_conduction_edge_in_hse06_ev": 1.1}], "u_by_charge_in_hse06_ev": {"+1": -1.17}, "states_in_hse06": [{"charge": "+2", "unpaired_electrons": 0, "carriers": "on or beside the defect", "lowest_of_the_charges_tried_at_fermi_levels": "below 1.46 eV", "formation_energy_in_r2scan_ev": 1.43, "correction_included_in_hse06_ev": 0.69, "bonds_of_the_added_S": "O at 1.66, Ga at 2.28, Ga at 2.40 Å", "new_bonds_between_anions": ["O57–S105 at 1.66 Å"], "unpaired_electrons_tried_in_either_method": [0, 2], "starts": {"HSE06": 1, "r²SCAN": 15}, "largest_force_ev_per_angstrom": 0.026, "relaxed_positions_of_atoms_that_moved_over_0.15_angstrom": {"Ga2": [8.18, 7.38, 9.1], "Ga3": [4.81, 4.91, 0.44], "Ga9": [4.51, 1.24, 6.69], "Ga10": [5.61, 4.37, 3.17], "Ga11": [-0.05, 8.95, 7.69], "Ga14": [8.38, 4.22, 7.76], "Ga15": [5.51, 1.3, 2.39], "Ga16": [5.9, 7.23, 4.1], "Ga19": [8.47, 6.0, 4.98], "Ga20": [8.46, 3.87, 0.1], "Ga21": [6.13, 8.1, 6.7], "Ga22": [5.8, 3.39, 8.67], "Ga25": [3.61, 2.13, 11.2], "Ga27": [10.1, 5.2, 2.65], "Ga30": [7.52, 6.42, 1.45], "Ga31": [8.72, 9.14, 5.48], "Ga36": [1.01, 4.24, 10.74], "Ga37": [6.75, 9.38, 1.91], "Ga38": [7.43, 0.8, 10.99], "O45": [4.09, 8.99, 9.54], "O47": [2.02, 3.06, 0.77], "O49": [8.97, 5.33, 1.12], "O53": [2.19, 5.33, 3.88], "O55": [6.53, 7.85, 8.46], "O57": [-0.1, 7.01, 7.47], "O58": [5.59, 0.87, 0.53], "O59": [4.02, 4.45, 2.03], "O61": [5.41, 6.62, 5.9], "O63": [6.71, 4.05, 7.06], "O64": [8.58, 9.86, 3.82], "O65": [8.11, 10.35, 0.95], "O70": [8.06, 2.32, 0.97], "O76": [4.81, 3.29, 10.34], "O77": [6.87, 5.59, 4.0], "O78": [9.32, 8.81, 8.94], "O79": [8.1, 7.51, 6.1], "O83": [9.1, 4.62, 6.07], "O84": [7.03, 7.74, 2.6], "O86": [3.34, 0.16, 7.56], "O87": [4.51, 9.04, 6.71], "O93": [5.45, 9.15, 0.68], "O95": [5.98, 1.62, 7.94], "O96": [7.29, 7.34, -0.12], "O97": [9.39, 3.72, 3.54], "O99": [7.47, 4.06, 9.47], "O100": [10.52, 9.21, 5.99], "O102": [6.34, 5.04, 1.42], "O103": [1.85, 7.74, 5.44], "O104": [9.66, 6.54, 3.75], "S105": [9.84, 5.87, 8.7]}}, {"charge": "+1", "unpaired_electrons": 1, "carriers": "on or beside the defect", "formation_energy_in_r2scan_ev": 2.46, "correction_included_in_hse06_ev": 0.23, "bonds_of_the_added_S": "Ga at 2.23, Ga at 2.32 Å", "atoms_with_most_spin": [{"atom": "S105", "spin": 0.66}, {"atom": "O57", "spin": 0.19, "from_the_added_atom_angstrom": 2.5, "bonds": "Ga at 1.88, Ga at 1.88, Ga at 1.97 Å"}], "unpaired_electrons_tried_in_either_method": [1], "starts": {"HSE06": 1, "r²SCAN": 15}, "largest_force_ev_per_angstrom": 0.007, "relaxed_positions_of_atoms_that_moved_over_0.15_angstrom": {"Ga2": [8.13, 7.4, 9.19], "Ga20": [8.17, 3.97, 0.18], "Ga38": [7.51, 0.91, 10.93], "O70": [8.06, 2.35, 1.07], "O72": [10.07, 3.29, 10.23], "O78": [9.36, 8.76, 8.97], "O99": [7.43, 3.35, 9.44], "S105": [9.54, 5.68, 9.02]}}, {"charge": "0", "unpaired_electrons": 0, "lowest_of_the_charges_tried_at_fermi_levels": "above 1.46 eV", "formation_energy_in_r2scan_ev": 2.58, "bonds_of_the_added_S": "Ga at 2.20, Ga at 2.21, Ga at 2.39 Å", "unpaired_electrons_tried_in_either_method": [0], "starts": {"HSE06": 1, "r²SCAN": 8}, "largest_force_ev_per_angstrom": 0.04, "relaxed_positions_of_atoms_that_moved_over_0.15_angstrom": {"Ga2": [8.1, 7.35, 9.22], "Ga20": [8.21, 4.1, 0.12], "O49": [8.86, 5.41, 1.44], "O63": [6.69, 4.03, 7.29], "O72": [10.13, 3.13, 10.26], "O78": [9.34, 8.7, 9.0], "S105": [9.26, 5.49, 9.31]}}, {"charge": "−1", "unpaired_electrons": 1, "carriers": "some spread over the cell", "bonds_of_the_added_S": "Ga at 2.20, Ga at 2.21, Ga at 2.39 Å", "atoms_with_most_spin": [{"atom": "Ga1", "spin": 0.03, "from_the_added_atom_angstrom": 6.4, "bonds": "O at 1.90, O at 1.92, O at 1.93, O at 1.96, O at 2.07 Å"}], "unpaired_electrons_tried_in_either_method": [1], "starts": {"HSE06": 3, "r²SCAN": 10}, "largest_force_ev_per_angstrom": 0.018, "relaxed_positions_of_atoms_that_moved_over_0.15_angstrom": {"Ga2": [8.1, 7.35, 9.21], "O49": [8.86, 5.41, 1.45], "O63": [6.69, 4.02, 7.29], "O72": [10.12, 3.13, 10.26], "O78": [9.34, 8.7, 9.0], "S105": [9.26, 5.49, 9.31]}}]}